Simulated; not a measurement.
{"formula": "Cs2K2TeO5", "space_group": "P4_2/mnm", "property": "Bader charges", "method": {"name": "r²SCAN, with Bader's analysis of the density", "program": "our DFT code", "known_error": "In our tests on over 100 crystals, our DFT code's and VASP's mean charges of an element differed by 0.01 e in the median, and by about 0.3 e at most, in perchlorates, where our DFT code's match a calculation with all the electrons."}, "notes": ["A Bader charge is not an oxidation state: in a salt it's usually smaller, and in an alloy it also counts how the atoms share the space.", "Our own script averages the atoms' charges, and gives any maximum of the density on a bond between two like atoms of a non-metal or metalloid to those atoms.", "The values leave out spin–orbit coupling.", "The remaining notes are on the crystal's structure and ground state.", "The gap in r²SCAN is typically 20 to 30% too narrow, by our tests."], "structure": {"cell": {"a": 9.178, "c": 9.624}, "sites": [["Cs", "4d", 0, 0.5, 0.25], ["Cs", "4f", 0.165, 0.165, 0], ["K", "8j", 0.3754, 0.3754, 0.2168], ["Te", "4g", 0.3098, 0.6902, 0], ["O", "4g", 0.1655, 0.8345, 0], ["O", "8i", 0.2314, 0.4992, 0], ["O", "8j", 0.1778, 0.1778, 0.3001]], "relaxed_in": "r²SCAN", "starting_structure": "a measured one from the Crystallography Open Database"}, "values": {"mean_charges_e": {"Cs": 0.86, "K": 0.83, "Te": 3.17, "O": -1.31}, "mean_basin_volumes_Å3": {"Cs": 34.5, "K": 18.3, "Te": 11.4, "O": 17.1}}, "ground_state": {"method": "r²SCAN", "program": "our DFT code", "energy_above_hull_meV_per_atom": 0, "magnetic_order": "none"}, "run_times": {"this_property": ["Our DFT code, r²SCAN single point with Bader charges (40 atoms, 54 k-points): 26 s on 16 vCPUs (AMD EPYC)."]}}